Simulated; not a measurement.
{"formula": "ZnBeSi2N4", "space_group": "I-4", "property": "quasiparticle band gap", "method": {"name": "G₀W₀ from r²SCAN, without phonons or spin–orbit coupling, but for the values that name the coupling", "program": "dft", "known_error": "In our tests on 44 semiconductors without heavy atoms, none an oxide, G₀W₀ from r²SCAN missed the measured band gap by 0.15 eV on average, and was more often too wide."}, "notes": ["For the gap with spin–orbit coupling, each band edge is moved as the coupling moves it in r²SCAN.", "Excitons absorb light below this gap: by some tens of meV in a covalent semiconductor, by up to several tenths of an eV in an oxide, and by 1 to 4 eV where molecular ions or separate groups, such as NO₂⁻ or VO₄³⁻, hold them.", "The DFT code gives the quasiparticle levels, and our own scripts extrapolate them in plane waves and k-points and interpolate them onto a denser mesh of k-points.", "Coordinates of k are in the reciprocal axes of the conventional cell."], "caution": "Some of these results are doubtful; see the notes after them.", "structure": {"cell": {"a": 4.24, "c": 8.256}, "sites": [["Zn", "2a", 0, 0, 0], ["Be", "2c", 0, 0.5, 0.25], ["Si", "2b", 0, 0, 0.5], ["Si", "2d", 0, 0.5, 0.75], ["N", "8g", 0.219, 0.2311, 0.6336]], "relaxed_in": "r²SCAN", "starting_structure": "a calculated one from the Open Quantum Materials Database"}, "values": {"band_gap_eV": 5.47, "gap_type": "indirect", "valence_top_at": "zone-boundary point k = (0.5, 0.5, 0)", "conduction_bottom_at": "Γ", "least_direct_gap_eV": 5.66, "least_direct_gap_at": "Γ", "numerical_error_eV": 0.08, "quasiparticle_weight_at_valence_top": 0.8, "quasiparticle_weight_at_conduction_bottom": 0.84, "gap_between_the_same_states_in_r²SCAN_eV": 4.04, "gap_between_the_same_states_with_bare_exchange_eV": 12.2, "band_gap_with_spin_orbit_eV": 5.47, "least_direct_gap_with_spin_orbit_eV": 5.66}, "ground_state": {"method": "r²SCAN", "program": "dft", "energy_above_hull_meV_per_atom": 51, "band_gap_eV": 4.04, "magnetic_order": "none"}, "notes_on_the_results": {"notes": ["Those differ slightly, which adds to the error of any difference between the runs, and can by itself fail a check.", "On 128 k-points, with the screening and the empty bands cut off at 100 eV, G₀W₀'s gap is an unconverged 5.01 eV. Extrapolating the mesh, from 32 and 128 points, changes that by 0.00 eV. Extrapolating the basis, by runs with harder PAW files and cutoffs of up to 260 eV on a coarser mesh, and by a remainder that is fitted to higher cutoffs in small cells, changes it by +0.47 eV. The numerical error is about ±0.08 eV, mostly from the basis.", "Spin–orbit coupling changes r²SCAN's gap by under 0.02 eV."]}, "run_times": {"this_property": ["G₀W₀@r²SCAN quasiparticle energies with their ground state, 3 runs (8 atoms, 190 bands, 100 eV screening cutoff): from 7 s (32 k-points) to 36 s (128 k-points) on 4 vCPUs (AMD EPYC), summing to 52 s.", "G₀W₀@r²SCAN quasiparticle energies with their ground state, 3 runs (8 atoms, 16 k-points): from 43 s (207 bands, 105 eV screening cutoff) to 4.7 min (732 bands, 260 eV screening cutoff) on 4 vCPUs (AMD EPYC), summing to 6.7 min.", "r²SCAN single point with band energies, 2 runs (8 atoms, 128 k-points): 5 s (bands at 1 k-point) and 7 s (bands at 18 k-points) on 4 vCPUs (AMD EPYC).", "r²SCAN+SOC single point with band energies (8 atoms, 128 k-points, with a search for the band edges over many further k-points): 6 s on 16 vCPUs (AMD EPYC).", "Together these used 33 vCPU-minutes."]}}